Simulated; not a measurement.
{"formula": "Ga3AlO6", "space_group": "R-3", "property": "point defect", "of": {"defect": "Si on Ga's site", "site": ["Ga", "6c", 0, 0, 0.0737]}, "method": {"name": "DD-RSH-CAM supercell at one k-point, with the atoms relaxed from where r²SCAN left them after a search in PBEsol, and corrected for its size, with r²SCAN's changes of energy in a larger supercell of 220 atoms", "program": "VASP 6.6.1, with our DFT code for the band gap and the permittivities, and pydefect 0.10.1 for the correction", "known_error": "Seventeen donors' levels were 0.19 eV from measured ones on average, but the six deeper than 0.1 eV were 0.4 off and the worst 1.7; those tests had no larger supercell and no relaxation in the hybrid."}, "notes": ["Only the nearest neighbours are listed, so longer bonds may be left out. An element's sites are numbered in the order in which the structure lists them.", "The remaining notes are on the crystal's structure and ground state.", "The gap in r²SCAN is typically 20 to 30% too narrow, by our tests."], "caution": "Some of these results are doubtful; see the notes after them.", "structure": {"cell": {"a": 4.929, "c": 26.675}, "sites": [["Ga", "6c", 0, 0, 0.0737], ["Ga", "6c", 0, 0, 0.1784], ["Ga", "6c", 0, 0, 0.3213], ["Al", "6c", 0, 0, 0.4258], ["O", "18f", 0.001, 0.2994, 0.3759], ["O", "18f", 0.0109, 0.6955, 0.1246]], "relaxed_in": "r²SCAN", "starting_structure": "an ordered model of a disordered alloy, made by putting other elements into a structure from the Materials Project or the Crystallography Open Database and relaxing it with the learned potential PET-OMat"}, "values": {"host_band_gap_eV": 6.76, "stable_charges": [1, 0], "transition_levels": [{"charges": "+1/0", "above_valence_band_eV": 6.74, "below_conduction_band_eV": 0.02, "kind": "shallow donor"}]}, "ground_state": {"method": "r²SCAN", "program": "our DFT code", "energy_above_hull_meV_per_atom": 21, "magnetic_order": "none"}, "notes_on_the_results": {"notes": ["Charges from +1 to −1 were calculated, in a supercell of 80 atoms whose images lie 9.9 Å apart. There, at one mean-value k-point, away from Γ, VASP relaxed 39 defect structures with PBEsol, and then, with r²SCAN, the best at each charge that the defect held. A relaxation stops, often at its first step in the second functional, once it is predicted to gain under 4 meV more in the first or 8 meV in the second, and that gain is counted. One that runs out of steps may have up to 50 meV left. The size correction (after Kumagai and Oba) uses a static permittivity of 11.5 to 16.3 by axis. Each of three sites of Ga had its own search through the charges. The numbers here are for the site Ga1, on which the defect costs least in r²SCAN, to within 0.05 eV, at a charge of +1.", "VASP then relaxed the perfect cell and three of the defect's structures in DD-RSH-CAM, on the same lattice. The perfect cell's atoms moved by up to 0.01 Å, which gained 0.02 eV, and the defect's structures were given the same moves beforehand. The valence-band top is the perfect cell's highest level, moved by r²SCAN's step from its k-point to the true top. The gap of 6.76 eV is DD-RSH-CAM's by our DFT code on r²SCAN's structure, plus the 0.03 eV by which relaxing widened it at the cell's k-point. DD-RSH-CAM's share of exact exchange falls from 100% at short range to 27% at long range, which is the inverse of the crystal's electronic permittivity, and is half way between at 0.3 Å.", "With r²SCAN, VASP also relaxed the states that are stable or nearly so in a larger supercell, of 220 atoms whose images lie 13.0 Å apart, and corrected them likewise. That changed their energies by −0.03 eV at +1. DD-RSH-CAM wasn't run in that cell, and its energies at those charges are given the same changes.", "As the Fermi level rises through the gap, the defect's charge goes from +1 to 0. (+1/0) is shallow: no deeper state of its electron was found, and a hydrogen-like model with a calculated band mass of 0.3 free-electron masses binds it by roughly 0.024 eV. No negative state was found to be stable in the gap (though the crossing (+1/−1) lies only 0.18 eV inside the conduction band).", "Counting from the valence-band top, the study from r²SCAN's energies, in HSE06's gap of 5.3 eV, has (+1/0) shallow, about 0.024 eV from the conduction-band bottom by a hydrogen-like model.", "At a charge of +1, it has 6 O at 1.78 to 1.86 Å, where Ga had 6 O at 1.92 to 2.04 Å.", "At a charge of −1 it can rearrange, but the best such structure that was found misses being stable by 0.37 eV where it comes nearest: it has 6 O at 1.70 to 1.87 Å, where Ga had 6 O at 1.92 to 2.04 Å.", "In DD-RSH-CAM some of the charge is in a band at a charge of 0, so that state is left out.", "The defect's own relaxation in DD-RSH-CAM gained 0.01 eV at +1 and 0.07 eV at −1.", "At a charge of −1 the extra electrons spread widely from each of the search's usual starting structures that settled in PBEsol, whose conduction band lies too low. So four distorted starting structures were relaxed again at a k-point where that band lies 0.80 eV higher. The lowest structure that kept those electrons localised was relaxed in r²SCAN at the usual k-point, and kept them there too.", "The levels on the other sites are only for information, and are from r²SCAN's energies in the first supercell, counted from HSE06's valence-band top. On Ga3 it costs 0.22 eV more in mid-gap, and has (+1/0) shallow, about 0.024 eV from the conduction-band bottom by a hydrogen-like model. On Ga2 it costs 0.34 eV more in mid-gap, and has (+1/0) shallow, about 0.024 eV from the conduction-band bottom by a hydrogen-like model.", "These further numbers aren't settled. A state at a charge of 0 isn't counted, since some of the charge is in a band. If it is counted, then by DD-RSH-CAM's own states, at +1, 0 and −1, (+1/0) lies 0.37 eV inside the conduction band. The energy of so spread an electron depends on the cell. At its one k-point, the perfect crystal's lowest empty level lies 1.14 eV above the conduction-band bottom, and the electron gains up to 0.52 eV by exchange with itself.", "A shallow level's depth isn't the hybrid's own, since the model takes its mass and permittivity from the study in r²SCAN. In our tests on nine oxides of Zn, Cd or main-group metals, DD-RSH-CAM's gap was always wider than the measured one, by 0.7 eV on average. So this gap may be too wide, and levels may lie nearer one edge or both than is given."]}, "run_times": {"this_property": ["Our DFT code, r²SCAN DFPT permittivity and Born charges with their ground state (20 atoms, 50 k-points, further k-points of its own for the field's response): 14 s on 16 vCPUs (AMD EPYC).", "Our DFT code, RPA@r²SCAN dielectric matrix at one q-point with its ground state (20 atoms, 4 k-points, 780 empty bands, 150 eV screening cutoff): 12 s on 16 vCPUs (AMD EPYC).", "Our DFT code, DD-RSH-CAM single point (20 atoms, 32 k-points): 28 s on 16 vCPUs (AMD EPYC).", "Our DFT code, DD-RSH-CAM's screened stand-in single point with band energies (20 atoms, 32 k-points, bands at 2 k-points): 45 s on 16 vCPUs (AMD EPYC).", "Our DFT code, r²SCAN single point (20 atoms, 50 k-points): 4 s on 4 vCPUs (AMD EPYC).", "Our DFT code, HSE06 single point with band energies (20 atoms, 32 k-points, bands at 2 k-points): 32 s on 16 vCPUs (AMD EPYC).", "Our DFT code, r²SCAN single point with band energies (20 atoms, 108 k-points, bands at 4 k-points): 10 s on 4 vCPUs (AMD EPYC).", "Our DFT code, r²SCAN DFPT Γ-point phonons, permittivity and Born charges with their ground state (20 atoms, 50 k-points, further k-points of its own for the field's response): 22 s on 16 vCPUs (AMD EPYC).", "pydefect, finite-size charge corrections, 50 runs: 2 to 4 s each on 4 vCPUs, summing to 1.9 min.", "Its runs, timed or not, include those on the perfect crystal, and the semilocal search for the defect's structures."]}}